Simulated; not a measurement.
{"formula": "Sc5Ga2Te2", "space_group": "Cmce", "property": "relaxed structure and formation energy", "method": {"name": "r²SCAN", "program": "dft", "known_error": "On compounds other than oxides and halides in our tests, it missed measured formation enthalpies by 0.06 eV per atom and volumes by 1.6% on average. Its competing phases and elements may have used any of our builds. Put on one zero, their energies agreed within 0.13 meV per atom in nine of ten, but about one magnetic run in fifty ended in another state."}, "notes": ["A learned potential took the relaxation's first steps, and DFT finished it. No distortion of lower symmetry was looked for, except any that an order of spins or orbitals brings, so the crystal may be unstable against one.", "The values with spin–orbit coupling rest on a further run, with no atom moved and the spins started along c. All the others leave it out.", "The hull is built from a list of measured and predicted phases of these elements, in the same method. Most of those were relaxed by a learned potential and then loosely by DFT, which in a few left the potential's cell as it was.", "In our tests the cohesive energies of 22 transition metals missed by 0.4 eV per atom on average, and a compound carries its elements' errors in proportion.", "The states at the Fermi level are averaged over about 0.1 eV.", "A label such as Sc1 counts that element's sites, in the structure's order.", "The formation energy is relative to hcp Sc (ferromagnetic in r²SCAN, unlike the real metal; the moments lower that metal by about 40 meV per Sc atom), α-Ga and trigonal Te.", "Our list of phases has no other structure of this formula, so none was compared."], "caution": "Some of these results are doubtful; see the notes after them.", "values": {"formation_energy_eV_per_atom": -0.989, "energy_above_hull_meV_per_atom": 0, "cohesive_energy_eV_per_atom": 4.36, "band_gap_eV": 0.0, "states_at_fermi_level_per_eV_per_atom": 0.42, "unenhanced_sommerfeld_coefficient_mJ_per_K2_per_mol_of_atoms": 0.99, "density_g_per_cm3": 5.14, "volume_Å3_per_atom": 22.22, "magnetic_order": "ferromagnetic", "kind_of_order_is_decided_in_this_method": true, "net_moment_μB_per_formula_unit": 2.99, "formation_energy_with_spin_orbit_eV_per_atom": -0.985, "band_gap_with_spin_orbit_eV": 0.0, "states_at_fermi_level_with_spin_orbit_per_eV_per_atom": 0.43, "dimensions_of_bonding": 3, "is_polar": false, "nearest_neighbours_Å": {"Ga–Ga": 2.66, "Sc–Ga": 2.82, "Sc–Te": 2.98}, "neighbours": {"Sc1": "4 Ga (2 at 2.93 and 2 at 2.94 Å), 2 Te at 2.98 Å and 8 Sc (4 at 3.30 and 4 at 3.32 Å)", "Sc2": "3 Ga (1 at 2.82 and 2 at 2.85 Å), 3 Te (1 at 2.99, 1 at 3.01 and 1 at 3.02 Å) and 4 Sc at 3.30 to 3.61 Å", "Ga": "1 Ga at 2.66 Å and 8 Sc at 2.82 to 2.94 Å", "Te": "7 Sc at 2.98 to 3.02 Å"}, "lowest_mixture_of_other_formulas": [{"formula": "Sc3Ga2", "space_group": "I4/mcm", "share_of_atoms": 0.556, "formation_energy_eV_per_atom": -0.643, "structure_is_from": "the Materials Project"}, {"formula": "ScTe", "space_group": "P6_3/mmc", "share_of_atoms": 0.444, "formation_energy_eV_per_atom": -1.342, "structure_is_from": "the Materials Project"}], "energy_above_that_mixture_meV_per_atom": -36}, "structure": {"cell": {"a": 14.457, "b": 7.448, "c": 7.428}, "sites": [["Sc", "4a", 0, 0, 0], ["Sc", "16g", 0.125, 0.1662, 0.3316], ["Ga", "8f", 0, 0.1275, 0.6257], ["Te", "8d", 0.2058, 0, 0]], "relaxed_in": "r²SCAN", "before_relaxation": {"source": "a calculated one from the Alexandria database", "space_group": "Cmce", "cell": {"a": 14.507, "b": 7.429, "c": 7.444}, "sites": [["Sc", "4a", 0, 0, 0], ["Sc", "16g", 0.1254, 0.1663, 0.3323], ["Ga", "8f", 0, 0.1312, 0.6292], ["Te", "8d", 0.2061, 0, 0]]}}, "notes_on_the_results": {"notes": ["Through its 2 Te, Sc1 shares corners with 12 Sc (Sc–Te–Sc 67 to 144°). Through its 3 Te, Sc2 shares edges with 2 Sc, and corners with 14 Sc (Sc–Te–Sc 67 to 146°). That count leaves out Ga.", "The relaxed crystal is itself among the listed phases, one from Alexandria.", "DFT often gives a metal weak moments that the real one lacks, so this one's may not be real."]}, "run_times": {"relaxation_and_ground_state": ["The learned potential PET-MAD, first guess at the structure, which DFT may not use (18 atoms): 12 s on 4 vCPUs (AMD EPYC).", "r²SCAN single point, 2 runs (18 atoms): 19 s (90 k-points, light settings) and 28 s (3×3×3 k-mesh, spin-polarised) on 4 vCPUs (AMD EPYC).", "r²SCAN single point, 16 runs (spin-polarised): from 16 s (18 atoms, 90 k-points, light settings) to 91 s (36 atoms, 128 k-points) on 16 vCPUs (AMD EPYC), summing to 11 min.", "r²SCAN relaxation, 2 runs (spin-polarised): 50 s (18 atoms, 90 k-points, 5 steps) and 75 s (36 atoms, 48 k-points, 4 steps) on 16 vCPUs (AMD EPYC).", "r²SCAN single point with band energies, 3 runs (18 atoms, 256 k-points, spin-polarised): from 53 s (bands at 50 k-points) to 86 s (bands at 127 k-points) on 16 vCPUs (AMD EPYC), summing to 3.2 min.", "r²SCAN single point with density of states (18 atoms, 48 k-points, 384-point k-mesh for the density of states, spin-polarised): 29 s on 16 vCPUs (AMD EPYC).", "r²SCAN+SOC single point with density of states (18 atoms, 48 k-points, 384-point k-mesh for the density of states): 90 s on 16 vCPUs (AMD EPYC).", "Together these used 4.8 vCPU-hours."]}}